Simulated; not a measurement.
{"formula": "Pd8Si2As", "space_group": "C2/m", "property": "relaxed structure and formation energy", "method": {"name": "r²SCAN", "program": "dft", "known_error": "On alloys and other crystals with few anions or none in our tests, it missed measured formation enthalpies by 0.05 eV per atom and volumes by 1.5% on average. Its competing phases and elements may have used any of our builds. Put on one zero, their energies agreed within 0.13 meV per atom in nine of ten, but about one magnetic run in fifty ended in another state."}, "notes": ["A learned potential took the relaxation's first steps, and DFT finished it. No distortion of lower symmetry was looked for, except any that an order of spins or orbitals brings, so the crystal may be unstable against one.", "The hull is built from a list of measured and predicted phases of these elements, in the same method. Most of those were relaxed by a learned potential and then loosely by DFT, which in a few left the potential's cell as it was.", "In our tests the cohesive energies of 22 transition metals missed by 0.4 eV per atom on average, and a compound carries its elements' errors in proportion.", "The states at the Fermi level are averaged over about 0.1 eV.", "A label such as Pd1 counts that element's sites, in the structure's order.", "Our list of phases has no other structure of this formula, so none was compared."], "structure": {"cell": {"a": 14.698, "b": 3.986, "c": 5.813, "beta": 107.91}, "sites": [["Pd", "4i", 0.0928, 0, 0.4615], ["Pd", "4i", 0.1718, 0, 0.9681], ["Pd", "4i", 0.2947, 0, 0.6819], ["Pd", "4i", 0.4671, 0, 0.2223], ["Si", "4i", 0.318, 0, 0.3025], ["As", "2a", 0, 0, 0]], "relaxed_in": "r²SCAN", "before_relaxation": {"source": "a calculated one from the Alexandria database", "space_group": "C2/m", "cell": {"a": 14.785, "b": 4.073, "c": 5.791, "beta": 107.81}, "sites": [["Pd", "4i", 0.0936, 0, 0.459], ["Pd", "4i", 0.1708, 0, 0.97], ["Pd", "4i", 0.2954, 0, 0.6838], ["Pd", "4i", 0.4683, 0, 0.2231], ["Si", "4i", 0.3184, 0, 0.301], ["As", "2a", 0, 0, 0]]}}, "values": {"formation_energy_eV_per_atom": -0.545, "energy_above_hull_meV_per_atom": 7, "cohesive_energy_eV_per_atom": 4.64, "band_gap_eV": 0.0, "states_at_fermi_level_per_eV_per_atom": 0.35, "unenhanced_sommerfeld_coefficient_mJ_per_K2_per_mol_of_atoms": 0.81, "density_g_per_cm3": 10.07, "volume_Å3_per_atom": 14.73, "magnetic_order": "none", "dimensions_of_bonding": 3, "is_polar": false, "nearest_neighbours_Å": {"Pd–Si": 2.33, "Pd–As": 2.5}, "neighbours": {"Pd1": "2 Si at 2.54 Å, 1 As at 2.61 Å and 9 Pd at 2.78 to 3.02 Å", "Pd2": "3 Si (1 at 2.41 and 2 at 2.57 Å), 1 As at 2.59 Å and 8 Pd at 2.78 to 2.98 Å", "Pd3": "3 Si (1 at 2.33 and 2 at 2.61 Å) and 8 Pd at 2.78 to 2.91 Å", "Pd4": "1 Si at 2.38 Å, 2 As at 2.50 Å and 8 Pd at 2.78 to 3.07 Å", "Si": "9 Pd at 2.33 to 2.61 Å", "As": "8 Pd (4 at 2.50, 2 at 2.59 and 2 at 2.61 Å) [AsPd₈ cube]"}, "shortest_distances_of_other_pairs_Å": {"Si–Si": 3.99}, "lowest_mixture_of_other_formulas": [{"formula": "Pd3Si", "space_group": "Pnma", "share_of_atoms": 0.606, "formation_energy_eV_per_atom": -0.608, "structure_is_from": "the Materials Project"}, {"formula": "Pd6SiAs2", "space_group": "P-62m", "share_of_atoms": 0.273, "formation_energy_eV_per_atom": -0.509, "structure_is_by_analogy": true}, {"formula": "Pd3As", "space_group": "I-4", "share_of_atoms": 0.121, "formation_energy_eV_per_atom": -0.368, "structure_is_from": "the Materials Project"}], "energy_above_that_mixture_meV_per_atom": 7}, "notes_on_the_results": {"notes": ["The formation energy is relative to fcc Pd (ferromagnetic in r²SCAN, unlike the real metal; the moments lower that metal by about 10 meV per Pd atom), diamond Si and black As (not its usual form).", "The relaxed crystal is itself among the listed phases, one from Alexandria.", "No lower state came from starting with parallel spins."]}, "run_times": {"relaxation_and_ground_state": ["The learned potential PET-MAD, first guess at the structure, which DFT may not use (11 atoms): 11 s on 4 vCPUs (AMD EPYC).", "r²SCAN single point, 2 runs (11 atoms): 15 s (72 k-points, spin-polarised) and 15 s (200 k-points, light settings) on 4 vCPUs (AMD EPYC).", "r²SCAN single point, 3 runs (11 atoms): from 8 s (200 k-points, spin-polarised, light settings) to 13 s (588 k-points) on 16 vCPUs (AMD EPYC), summing to 31 s.", "r²SCAN relaxation, 2 runs (11 atoms, 5 steps): 15 s (240 k-points) and 21 s (588 k-points) on 16 vCPUs (AMD EPYC).", "r²SCAN single point with band energies (11 atoms, 315 k-points, bands at 404 k-points): 17 s on 16 vCPUs (AMD EPYC).", "Together these used 25 vCPU-minutes."]}}